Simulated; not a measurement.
{"formula": "Zr3AsP2", "space_group": "P6_3/mmc", "property": "plasma frequency and Fermi velocity", "method": {"name": "r²SCAN", "program": "The DFT code and BoltzTraP2 26.3.1", "known_error": "In our tests on 28 metals, its plasma frequencies missed the measured ones by 13% in the median and were mostly too high, most of all in the magnets Fe and FeSn, at 1.7 and 2.6 times the measured."}, "notes": ["BoltzTraP2 interpolated the bands from 3360 irreducible k-points. The sums over the Fermi surface are at 300 K, without spin–orbit coupling. The plasma frequency is Drude's, unscreened. All electrons are taken to have one mean free path λ, which isn't calculated. Correlations that make electrons heavier are left out."], "structure": {"cell": {"a": 3.77, "c": 18.692}, "sites": [["Zr", "2a", 0, 0, 0], ["Zr", "4f", "1/3", "2/3", 0.1574], ["As", "2b", 0, 0, 0.25], ["P", "4f", "1/3", "2/3", 0.5807]], "relaxed_in": "r²SCAN", "starting_structure": "a calculated one from the Alexandria database"}, "values": {"plasma_frequency_eV": 3.97, "rms_fermi_velocity_1e5_m_per_s": 5.0, "resistivity_times_mean_free_path_1e-16_ohm_m2": 16.3, "lowest_plasma_frequency_eV": 3.73, "highest_plasma_frequency_eV": 4.42, "resistivity_times_mean_free_path_along_best_axis_1e-16_ohm_m2": 13.4, "resistivity_times_mean_free_path_along_worst_axis_1e-16_ohm_m2": 18.3}, "ground_state": {"method": "r²SCAN", "program": "dft", "energy_above_hull_meV_per_atom": 38, "magnetic_order": "none"}, "notes_on_the_results": {"notes": ["The plasma frequency is 3.73 eV in the ab plane and 4.42 along c, with a root mean square of 3.97. On their own k-mesh, these sums have 0.46 states per eV and atom at the Fermi level.", "The resistivity times λ is 18.3 × 10⁻¹⁶ Ω m² in the ab plane and 13.4 along c, with a harmonic mean of 16.3."]}, "run_times": {"this_property": ["r²SCAN single point with band energies (12 atoms, 363 k-points, bands at 38 k-points): 17 s on 4 vCPUs (AMD EPYC).", "r²SCAN single point with band energies, 12 runs (12 atoms, 363 k-points): from 9 s (bands at 99 k-points) to 41 s (bands at 1,302 k-points) on 16 vCPUs (AMD EPYC), summing to 4.6 min.", "BoltzTraP2, band interpolation and Boltzmann transport, 5 runs (12 atoms, 11 bands): from 3 s (38 irreducible k-points) to 16 s (1,302 irreducible k-points) on 4 vCPUs (Intel Xeon), summing to 32 s.", "BoltzTraP2, band interpolation and Boltzmann transport (12 atoms, 11 bands, 3,360 irreducible k-points): 94 s on 32 vCPUs (AMD EPYC).", "Together these used 2.1 vCPU-hours."]}}